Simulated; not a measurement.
{"step": "CHCHCC* → CHCCC* + H*", "face": "Al₃Ta(110)", "about": "Part of a network of reactions for the thermal atomic layer deposition of Al3Ta on itself. The slab was cut from the crystal at rev-vdW-DF2's lattice (a = 3.846, c = 8.550 Å), and is 8.1 Å thick, with its lowest 57% of atoms held and Al outermost. In rev-vdW-DF2 it had the lowest surface energy of 23 endings of 9 low-index faces that aren't polar, each in its smallest cell, at chemical potentials midway between those of the film's equilibria with its two neighbouring solids. In rev-vdW-DF2's tests of this slab with Cl, CO and an adatom, a finer k-mesh than the energies' moved an energy of adsorption by up to 0.01 eV (0.7%), a wider cell (where the site was the same) by 0.01 eV (0.6%), and more held layers by 0.04 eV (2.3%), where the percentages are of those energies' mean size.", "method": "Plane-wave PAW DFT in our DFT code. rev-vdW-DF2 made the structures and vibrations, from starts that learned potentials proposed, and r²SCAN+rVV10, optB88-vdW and RPBE are single points on those structures. optB88-vdW is close kin to rev-vdW-DF2, so their agreement shows little, and RPBE has no dispersion, so it binds large fragments too weakly. A star marks what is adsorbed. Each fragment is alone in its cell on a clean face, where a film that grows is crowded and rough. Energies are electronic, with no zero-point energy unless they say so. The slab is Al66Ta18, with its lowest 48 atoms held, in a cell of 1.40 nm² by 25 Å, with a dipole correction. Its k-mesh is 2×2 shifted for structures and 3×3 for energies, which are extrapolated from a Gaussian smearing of 0.2 eV. Each energy had a search for lower electronic states. rev-vdW-DF2's also tested for a magnet, and the other methods have spin only where it found one. Wavenumbers are with the slab held still, so by the reduced mass the stretch of a bond to one of its atoms is too low, by up to about half where that atom is much the lighter. Reactants and products are each at their lowest found, and apart, from runs that aren't among those timed here. Atoms count as bonded within 1.22 times the sum of their covalent radii plus 0.1 Å, and hollows of different stacking aren't told apart.", "search": "The learned potential PET-MAD began 18 scans and 40 guesses with the bonds half made, and refined the lowest, which it also tried at 24 other places. Another learned potential climbed from 32 copies of the lowest tops. DFT tried 1 of the lowest paths, and a lower one may exist. Moves between sites and conformers are taken to be faster than the step. One calculator jumped between all these structures, which is the likely cause of any warning on its trajectory's energy.", "known_errors": ["Against 15 barriers of small molecules on Ru, Rh, Ir and NiAl, derived from measurements (three are those of functionals that match molecular beams, one of them RPBE), the mean absolute error was 0.41 eV (46% of the mean size) in rev-vdW-DF2, 0.50 (55%) in r²SCAN+rVV10, 0.35 (39%) in optB88-vdW and 0.16 (18%) in RPBE. On average rev-vdW-DF2 put the 7 from the gas 0.56 eV (77%) too low, the 5 splittings on the surface 0.29 eV (31%) too low and the 3 recombinations 0.28 eV (22%) too high. In rev-vdW-DF2, 29 differences between them of over 0.2 eV (0.87 on average) were 58% off, and 86% had the right sign. So rev-vdW-DF2 missed our pass mark (0.2 eV and 25%, with differences under 50% off and 85% right in sign). RPBE met it. Trends between faces are barely tested. No measured case had a halogen, a precursor or a large ligand, or was on Mo or a silicide.", "A random 162 steps were searched again on PET-MAD alone, about three times as hard and from another seed. In rev-vdW-DF2 its top was over 0.1 eV lower (about 14% of a typical barrier) in 24, and that much higher in 11. Only 10 of the lower ones were converged saddles that lead to the products, and those were at most 0.5 eV lower.", "As a test of the program alone, VASP made r²SCAN+rVV10 single points on the same structures for 1099 steps of smaller fragments without spin. Its barriers differed from our DFT code's by a mean 0.004 eV (0.6% of their mean size), and by at most 0.03."], "outcome": "The top is a saddle that was converged on DFT's forces, with a negative curvature along its mode. DFT relaxations from its two sides gave the structures before and after it. Those could stop at 0.05 eV/Å, so either may be a shelf and no true minimum.", "top_above_the_reactants_eV": {"rev-vdW-DF2": 2.0, "r²SCAN+rVV10": 2.11, "optB88-vdW": 1.97, "RPBE": 2.21, "range": "0.24 eV, 12% of their mean size (0.14 eV without RPBE)"}, "reaction_energy_eV": {"rev-vdW-DF2": 1.33, "r²SCAN+rVV10": 1.34, "optB88-vdW": 1.27, "RPBE": 1.43, "range": "0.16 eV, 12% of their mean size (0.07 eV without RPBE)", "signs": "agree"}, "rates": {"about": "By transition-state theory, at kT/h over the highest in free energy of the top and the two sides, with no tunnelling, diffusion or count of equivalent paths. Where two fragments meet, a constant is per site, and is to be multiplied by both coverages. The adsorbate's atoms vibrate harmonically on a rigid slab, with imaginary modes and those under 50 cm⁻¹ raised to that, which understates the entropy of what is loosely bound.", "°C": [200, 300, 400], "forward": {"rev-vdW-DF2_zero_point_change_to_the_top_eV": -0.14, "rev-vdW-DF2_prefactor_over_the_top_at_300_°C_per_s": "4.8e+12", "log10_rate_constant_per_s": {"rev-vdW-DF2": [-7.2, -3.7, -1.2], "r²SCAN+rVV10": [-8.3, -4.6, -2.0], "optB88-vdW": [-6.9, -3.4, -1.0], "RPBE": [-9.4, -5.5, -2.7], "range": [2.5, 2.1, 1.7], "range_without_RPBE": [1.4, 1.2, 1.0]}}, "backward": {"rev-vdW-DF2_zero_point_change_to_the_top_eV": 0.0, "rev-vdW-DF2_prefactor_over_the_top_at_300_°C_per_s": "6.8e+12", "log10_rate_constant_per_s": {"rev-vdW-DF2": [5.6, 6.9, 7.8], "r²SCAN+rVV10": [4.7, 6.2, 7.2], "optB88-vdW": [5.4, 6.7, 7.6], "RPBE": [4.6, 6.1, 7.1], "range": [1.0, 0.8, 0.7], "range_without_RPBE": [0.9, 0.7, 0.6]}}}, "in_rev-vdW-DF2": {"apart": {"CHCHCC*": "C to 2 Al and 1 Ta; C to 1 Ta; C to 2 Al", "CHCCC*": "C to 2 Al and 1 Ta (×2); C to 1 Ta; C to 2 Al", "H*": "H to 2 Al"}, "along_the_path": {"before": {"eV_against_the_top_on_the_structures_mesh": -2.03, "parting_C3–H4_Å": 1.1, "bonded": "C to 2 Al and 1 Ta; C to 1 Ta; C to 2 Al"}, "top": {"eV_against_the_top_on_the_structures_mesh": 0.0, "parting_C3–H4_Å": 1.36, "bonded": "C to 2 Al and 1 Ta; C to 1 Ta; C to 1 Al and 1 Ta; H to 1 Ta; C to 2 Al"}, "after": {"eV_against_the_top_on_the_structures_mesh": -0.63, "parting_C3–H4_Å": 2.38, "bonded": "C to 2 Al and 1 Ta; C to 1 Ta; C to 1 Al and 1 Ta; H to 1 Al and 1 Ta; C to 2 Al"}}, "at_the_top": {"bonds_to_the_slab_Å": {"C1–Al(s)": [1.95, 1.96], "C1–Ta(s)": [2.65], "C2–Ta(s)": [2.49], "C3–Al(s)": [2.4], "C3–Ta(s)": [2.42], "H4–Ta(s)": [1.97], "C5–Al(s)": [1.96, 2.04]}, "own_bonds_Å": {"C1–C2": 1.32, "C2–C3": 1.31, "C3–H4": 1.36, "C3–C5": 1.47, "C5–H6": 1.1}, "bader_charge_e": "not given, as its basins were doubtful", "work_function_eV": {"clean": 4.01, "with_it": 3.95}, "d_band_centre_of_the_bonded_atoms_when_clean_eV": 0.47, "largest_move_of_a_slab_atom_Å": 1.44, "wavenumbers_cm-1": "617i 224 238 289 355 433 447 458 566 599 700 746 895 1052 1319 1423 1786 3013", "structure_Å": "C1 0.00 0.00 1.03; C2 0.05 -1.28 1.35; C3 0.29 -2.54 1.07; H4 1.23 -2.47 0.08; C5 0.05 -3.90 1.56; H6 -0.21 -3.96 2.62; Ta(s) -0.02 -1.55 -1.12; Al(s) -1.56 0.70 0.06; Al(s) 1.55 0.77 0.13; Al(s) -1.42 -3.95 0.15; Al(s) 1.51 -4.94 0.76"}}, "notes_on_the_results": {"doubts": ["The top moves an atom of the slab by 1.44 Å, so it doesn't simply lie on the face as that was cut."]}, "run_times": ["a search for a fragment's poses with the learned potential PET-MAD (90 atoms): 772 s on 16 vCPUs (Intel Xeon).", "a search for a step's saddles with the learned potential PET-MAD (90 atoms): 524 s on 16 vCPUs (AMD EPYC).", "rev-vdW-DF2 search for a saddle and its ends in our DFT code, with the learned potential PET-MAD choosing the steps (90 atoms): 676 s on 16 vCPUs (Intel Xeon).", "rev-vdW-DF2 relaxation of a slab in our DFT code (84 atoms): 35 s on 16 vCPUs (AMD EPYC).", "rev-vdW-DF2 single point on a slab in our DFT code, with a search for lower electronic states, 3 runs (84 to 90 atoms): 18 to 287 s each on 16 vCPUs (AMD EPYC, Intel Xeon).", "r²SCAN+rVV10 single point on a slab in our DFT code, with a search for lower electronic states, 2 runs (84 to 90 atoms): 126 to 223 s each on 16 vCPUs (AMD EPYC, Intel Xeon).", "optB88-vdW single point on a slab in our DFT code, with a search for lower electronic states, 2 runs (84 to 90 atoms): 29 to 58 s each on 16 vCPUs (AMD EPYC).", "RPBE single point on a slab in our DFT code, with a search for lower electronic states, 2 runs (84 to 90 atoms): 28 to 57 s each on 16 vCPUs (AMD EPYC, Intel Xeon).", "searches for saddles and their ends with a learned potential, and not DFT (90 atoms): 17 s on one shared H100.", "rev-vdW-DF2 force constants of an adsorbate by finite differences in our DFT code (90 atoms): 920 s on 16 vCPUs (Intel Xeon)."]}